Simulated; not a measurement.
{"formula": "C9H14ClNO6", "space_group": "C2/c", "property": "refractive index and optical absorption", "method": {"name": "r²SCAN+rVV10 by independent particles, moved to HSE06's gap, without excitons, local fields, phonons or spin–orbit coupling", "program": "dft", "known_error": "In our tests on three crystals of molecules or rare-gas atoms the refractive index was 6 to 9% too high, partly because their relaxed cells are denser than the measured ones."}, "notes": ["Local fields, which are strong in a molecule or a molecular ion, would lower the index most along its bonds, and can halve the birefringence, though they hardly changed a carbonate's.", "The onsets rest on HSE06's gap, which is too narrow in such crystals, and leave out excitons, which lower a real edge and so take back much of that error, or reverse it. In our two tests, that gap lay 0.3 and 0.4 eV above the measured edge of absorption.", "Coordinates of k are in the reciprocal axes of the conventional cell.", "The remaining notes are on the crystal's structure and ground state.", "In a crystal of molecules, the gap in r²SCAN+rVV10 was typically 35 to 45% narrower than by G₀W₀ in our tests."], "structure": {"cell": {"a": 8.297, "b": 10.429, "c": 13.087, "beta": 102.56}, "sites": [["C", "4e", 0, 0.0115, 0.25], ["C", "8f", 0.0789, 0.0527, 0.6818], ["C", "8f", 0.0823, 0.1865, 0.6844], ["C", "8f", 0.1564, 0.0277, 0.1114], ["C", "8f", 0.1707, 0.2717, 0.6243], ["H", "4e", 0, 0.1154, 0.25], ["H", "4e", 0, 0.6555, 0.25], ["H", "8f", 0.1096, 0.272, 0.5416], ["H", "8f", 0.0938, 0.4143, 0.1168], ["H", "8f", 0.1716, 0.2951, 0.0757], ["H", "8f", 0.1733, 0.3692, 0.6542], ["H", "8f", 0.204, 0.264, 0.3696], ["H", "8f", 0.2544, 0.0299, -0.008], ["O", "8f", 0.1438, 0.3849, 0.0595], ["O", "8f", 0.178, 0.1426, 0.129], ["O", "8f", 0.1915, 0.0318, 0.5312], ["N", "4e", 0, 0.7555, 0.25], ["Cl", "4e", 0, 0.4532, 0.25]], "relaxed_in": "r²SCAN+rVV10", "starting_structure": "a measured one from the Crystallography Open Database"}, "values": {"refractive_index_at_long_wavelengths": 1.7, "electronic_permittivity": 2.9, "refractive_index_at_589_nm": 1.74, "refractive_index_at_589_nm_by_polarisation": {"at 44° from a": 1.52, "along b": 1.83, "at 32° from c": 1.86}, "birefringence_at_long_wavelengths": 0.307, "birefringence_at_589_nm": 0.34, "abbe_number": 26, "onset_of_direct_absorption_at_1_per_μm_eV": 4.42, "onset_above_band_gap_eV": 0.02, "onset_of_direct_absorption_at_10_per_μm_eV": 4.48, "direct_absorption_at_589_nm_per_μm": 0, "efficiency_of_an_ideal_solar_cell_0.5_μm_thick_by_direct_absorption_percent": 0.0}, "ground_state": {"method": "r²SCAN+rVV10", "program": "dft", "energy_above_hull_meV_per_atom": 127, "magnetic_order": "none"}, "notes_on_the_results": {"notes": ["Every transition is moved up by 0.93 eV, which makes the least direct gap 4.42 eV, as in HSE06. That is also its band gap, to within 0.02 eV.", "The transition across r²SCAN+rVV10's least direct gap, at the zone-boundary point k = (0.5, 0.5, −0.5), is weak: its Kane energy 2|p|²/m is 0.29 eV, as a mean over polarisations. That is summed over the 2 transitions within about 0.03 eV of the lowest. The first transition at that point whose mean Kane energy is 1 eV or more lies 0.96 eV higher. But absorption is strong just above that gap, so the transition across the least direct gap doesn't describe the edge.", "The polarisations' onsets lie close together: their spread, from where one reaches 1 per μm to where all do, is 0.07 eV.", "Up to 11 eV, the mean ε₂, smoothed by 0.1 eV, has peaks of 4.0 at 5.3 eV, 2.1 at 6.6 eV, 1.8 at 7.9 eV and 2.0 at 9.6 eV.", "The remaining notes are on the crystal's structure and ground state.", "Its volume ends 9% smaller than in the measured structure from which it began. The calculation leaves out thermal and zero-point expansion."]}, "run_times": {"this_property": ["HSE06 single point with band energies (62 atoms, 12 k-points, bands at 4 k-points): 27 s on 16 vCPUs (AMD EPYC).", "r²SCAN+rVV10 single point with independent-particle optics (62 atoms, 45 k-points, 239 bands, k·p interpolation between the k-points): 28 s on 16 vCPUs (AMD EPYC).", "r²SCAN+rVV10 single point with independent-particle optics (62 atoms, 45 k-points, 1 k-point for the optics, 85 empty bands): 22 s on 16 vCPUs (AMD EPYC).", "Together these used 21 vCPU-minutes."]}}